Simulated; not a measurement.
{"formula": "In8GaSn5", "space_group": "I-4", "property": "Mössbauer parameters", "of": {"nucleus": "119Sn"}, "method": {"name": "r²SCAN", "program": "dft", "known_error": "In our tests its isomer shifts missed 27 measured ones by 0.12 mm/s on average, and its splittings were typically a quarter off, and too large for tin(II)."}, "notes": ["The parameters are for atoms at rest. Velocities are for the γ ray of 23.87 keV. The splitting has the sign of eQVzz, for the excited level's tabulated quadrupole moment Q of −132 mb (Stone, IAEA, INDC(NDS)-0833, 2021). A site's number counts its element's sites in the structure's order.", "The isomer shift is against CaSnO₃ or SnO₂, from the density at the nucleus by a straight line that is fitted to the measured shifts of 27 sites. How well it ranks similar crystals hasn't been tested.", "Spin–orbit coupling is left out, which can move the gradients at and beside In and Sn. In our tests it moved some heavy elements' by next to nothing, and Bi's in Bi₂Se₃ by over half.", "The remaining notes are on the crystal's structure and ground state.", "r²SCAN puts grey tin, the reference for Sn, about 0.1 eV per atom too far below white tin, the metal (against the real difference in Mehl et al., arXiv:2010.07168). So a metal's formation energy can be about 0.1 eV too high for each Sn atom, as our fit to measured intermetallics also finds, with a wide scatter. That changes its energy above the hull only where elemental Sn is a competing phase."], "caution": "The crystal's structure or ground state is in some doubt; see the notes after the results.", "values": {"sites": {"Sn1": {"isomer_shift_mm_per_s": 2.8, "quadrupole_splitting_mm_per_s": -0.58, "Vzz_1e21_V_per_m2": 6.98, "asymmetry": 0, "Vzz_axis": "along c"}, "Sn2": {"isomer_shift_mm_per_s": 2.6, "quadrupole_splitting_mm_per_s": 0.32, "Vzz_1e21_V_per_m2": -3.68, "asymmetry": 0.57, "Vzz_axis": "at right angles to c"}}, "mean_isomer_shift_mm_per_s": 2.64}, "structure": {"cell": {"a": 9.577, "c": 8.36}, "sites": [["In", "8g", -0.0007, 0.1643, 0.3002], ["In", "8g", 0.1085, 0.2955, 0.9638], ["Ga", "2a", 0, 0, 0], ["Sn", "2c", 0, 0.5, 0.25], ["Sn", "8g", 0.1147, 0.3089, 0.5964]], "relaxed_in": "r²SCAN", "starting_structure": "a calculated one from the Alexandria database"}, "ground_state": {"method": "r²SCAN", "program": "dft", "energy_above_hull_meV_per_atom": 107, "magnetic_order": "none"}, "notes_on_the_results": {"notes": ["By Löwdin's projections, Sn1's valence shell holds 1.57 s and 2.29 p electrons, of which the p orbital along the axis of Vzz holds 0.70 electrons, and the two across it 0.79 each on average; Sn2's valence shell holds 1.49 s and 2.42 p electrons, of which the p orbital along the axis of Vzz holds 0.83 electrons, and the two across it 0.79 each on average. These counts move charge from anions to cations, so they compare only between sites with like neighbours, and to about 0.03 electron. In our tests an imbalance of under 0.2 electron followed the gradient poorly. In a few test crystals an s electron was worth about +3.6 mm/s of shift, and a p electron −0.4.", "The remaining notes are on the crystal's structure and ground state.", "The crystal's relaxation moved far from the starting structure."]}, "run_times": {"this_property": ["r²SCAN single point with electric field gradients, 2 runs (14 atoms): 14 s (256 k-points) and 35 s (500 k-points) on 16 vCPUs.", "r²SCAN single point (14 atoms, 256 k-points): 16 s on 16 vCPUs (AMD EPYC).", "Together these used 17 vCPU-minutes."]}}